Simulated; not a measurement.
{"material": "amorphous B₂O₃ on monolayer WSe₂", "family": "amorphous insulators on monolayer channels", "design": {"channel": "WSe2", "host": "B", "guest": null, "share": 0.3, "nitrogen": 0}, "what": "one periodic stack of amorphous B₂O₃ and monolayer WSe₂, with two interfaces", "formula": "W12B62H8O97Se24", "method": "A stack is periodic, with one perfect trigonal prismatic sheet of 12 formula units between the two faces of a film of the insulator. The film was melted and quenched alone by the learned potential PET-MAD, with every mass set to 25 u, and four hydrogens on each face, which extra anions balance (two H₂O in an oxide). Restraints kept it within 21 Å, the anions apart, and each hydrogen on an anion near its face. That potential, with D3's dispersion, laid the sheet on the film and set the stack's height. Then r²SCAN+rVV10 relaxed its atoms for up to about eight steps at Γ, and r²SCAN at one other k-point lined up the sheet and the film's middle by the potentials at their atoms. The insulator's edges are medians over 6 cells of the glass alone, which PET-MAD quenched and r²SCAN relaxed. They are from PBE0 with 1/ε∞ of exact exchange, in one snapshot of PET-MAD's zero-point and 300 K vibrations. The sheet is cut from the 2H crystal, as r²SCAN+rVV10 relaxes that. Its edges are the free sheet's in HSE06, each moved as spin–orbit coupling moves r²SCAN's. The code is our DFT code, but for the crystal, the spin–orbit shifts and the glass's ε∞, which are VASP's.", "check_against_measurements": {"summary": "This method failed its check, against 20 barriers for holes by photoemission on MoS₂ and WS₂ of one or more layers. A change of insulator was 1.31 eV off (root mean square), where 0.5 was allowed and predicting no change gives 1.28. The values were 1.0 eV off, and the worst, one each of TiO₂ and ZnO, 2.5 eV. Three changes of channel on silica were 0.95 eV off, against 0.57. Six conduction edges by internal photoemission were from 0.4 eV too low to 1.4 eV too high. These figures are from before hydrogen was tethered to the anions in the melt. The channel's gap, which the barrier for electrons subtracts, is unchecked, as are the density, the permittivity and the bonds.", "properties": {}}, "caveats": ["The barriers rest on the dipoles of the film's faces, which the potential and the assumed amount of hydrogen set, and the standard errors leave that out. The potential feels no long-range field, and nothing keeps a film unpolarised. So a stack's barriers are for the film's middle, between faces whose own can differ by 2 eV. An insulator that is grown on a sheet may meet it quite differently, and its screening of the sheet's gap isn't included.", "A stack has a gap if r²SCAN gives it over 0.3 eV at its one k-point. The others are averaged in, and the mean is unsound if they are the majority.", "By our own rule, a cell is partly crystallised if its cations' strongest Bragg peak is over half a perfect crystal's. Glassy ones have 0.15 to 0.4 of it, and some lie between.", "The hybrid's gaps of these glasses can miss those of real films by about 2 eV either way. Silica's is 9.9 eV against a measured 8.9 (Afanas'ev and Stesmans, 2000).", "The quick quench leaves defects in some films, such as molecules of water, or silicon with under four anions."], "this_stack": {"electron_barrier_ev": 3.929, "hole_barrier_ev": 4.692, "r2scan_gap_at_one_k_point_ev": 2.245}, "mean_of_all_stacks": {"electron_barrier_ev": 2.712, "hole_barrier_ev": 5.909, "percent_with_a_gap": 100.0}, "partly_crystallised": false, "strongest_bragg_peak_of_the_cations": 0.163, "closest_pair_across_without_hydrogen": {"atoms": "Se–O", "angstrom": 3.17}, "hydrogens_on_no_anion": 0, "quench_ps": 14.7, "structure_from_learned_potential": {"lattice_angstrom": [[11.424, 0.0, 0.0], [-5.712, 9.894, 0.0], [0.0, 0.0, 28.115]], "sites_fractional": [["W", 0.1492, 0.6584, 0.0612], ["Se", 0.8158, 0.3251, 0.002], ["Se", 0.8169, 0.3254, 0.1202], ["W", 0.3159, 0.9922, 0.0618], ["Se", 0.9831, 0.6584, 0.0019], ["Se", 0.9827, 0.6579, 0.1205], ["W", 0.1502, 0.1581, 0.0614], ["Se", 0.8172, 0.8253, 0.0017], ["Se", 0.8153, 0.8245, 0.1198], ["W", 0.3167, 0.4916, 0.0609], ["Se", 0.9841, 0.1585, 0.0023], ["Se", 0.9821, 0.1582, 0.1198], ["W", 0.4834, 0.8248, 0.0614], ["Se", 0.1505, 0.4926, 0.0017], ["Se", 0.1496, 0.4917, 0.1196], ["W", 0.4827, 0.3247, 0.0612], ["Se", 0.1497, 0.9908, 0.0027], ["Se", 0.1487, 0.9914, 0.1209], ["W", 0.649, 0.6573, 0.0607], ["Se", 0.3164, 0.3244, 0.0018], ["Se", 0.3161, 0.3251, 0.1205], ["W", 0.8157, 0.9916, 0.0609], ["Se", 0.4829, 0.6585, 0.0017], ["Se", 0.4834, 0.6578, 0.1202], ["W", 0.6494, 0.1585, 0.0614], ["Se", 0.3166, 0.8266, 0.003], ["Se", 0.3164, 0.8249, 0.1206], ["W", 0.8163, 0.4918, 0.0611], ["Se", 0.4825, 0.1578, 0.0022], ["Se", 0.4831, 0.1587, 0.1206], ["W", 0.9831, 0.8244, 0.0613], ["Se", 0.6494, 0.4908, 0.0017], ["Se", 0.6494, 0.4913, 0.1202], ["W", 0.9832, 0.3258, 0.0608], ["Se", 0.6487, 0.9915, 0.0022], ["Se", 0.65, 0.992, 0.1204], ["B", 0.687, 0.2135, 0.5578], ["B", 0.6944, 0.2288, 0.2504], ["O", 0.2491, 0.0463, 0.3977], ["O", 0.8869, 0.1961, 0.3126], ["B", 0.0719, 0.2329, 0.3888], ["B", 0.556, 0.2771, 0.836], ["O", 0.6276, 0.275, 0.2232], ["O", 0.5142, 0.7327, 0.5156], ["O", 0.4161, 0.7606, 0.3366], ["O", 0.9917, 0.6552, 0.7333], ["B", 0.5161, 0.1922, 0.556], ["O", 0.7535, 0.7652, 0.6705], ["O", 0.8873, 0.7561, 0.7769], ["B", 0.012, 0.2184, 0.7499], ["B", 0.5145, 0.8853, 0.352], ["O", 0.6015, 0.9512, 0.478], ["O", 0.6545, 0.0181, 0.7785], ["B", 0.3796, 0.4395, 0.5343], ["O", 0.0312, 0.8838, 0.4291], ["O", 0.9649, 0.6288, 0.3227], ["O", 0.7742, 0.8696, 0.7455], ["O", 0.1597, 0.5369, 0.6888], ["B", 0.7861, 0.1001, 0.7826], ["B", 0.3283, 0.2048, 0.5174], ["O", 0.72, 0.5726, 0.2389], ["B", 0.2195, 0.634, 0.6548], ["O", 0.8078, 0.4941, 0.4712], ["O", 0.3471, 0.7387, 0.8992], ["O", 0.322, 0.005, 0.8576], ["O", 0.6309, 0.2741, 0.5278], ["O", 0.4066, 0.4734, 0.3455], ["O", 0.2341, 0.1163, 0.9016], ["B", 0.2681, 0.1589, 0.2963], ["O", 0.2744, 0.904, 0.7192], ["B", 0.8945, 0.3175, 0.3053], ["B", 0.3181, 0.1424, 0.4316], ["B", 0.1749, 0.3431, 0.2339], ["O", 0.8321, 0.898, 0.5997], ["B", 0.7906, 0.0324, 0.8781], ["O", 0.4732, 0.8871, 0.7261], ["O", 0.0565, 0.882, 0.7191], ["O", 0.051, 0.1374, 0.7731], ["B", 0.4335, 0.031, 0.8318], ["B", 0.9965, 0.7602, 0.3319], ["B", 0.5192, 0.9478, 0.7685], ["B", 0.8652, 0.9693, 0.5084], ["B", 0.7989, 0.8824, 0.696], ["B", 0.1106, 0.8421, 0.5509], ["O", 0.9616, 0.3566, 0.8569], ["O", 0.364, 0.2541, 0.3202], ["O", 0.0806, 0.2143, 0.2301], ["O", 0.6714, 0.6613, 0.5975], ["O", 0.9781, 0.9653, 0.4974], ["O", 0.3236, 0.5201, 0.5282], ["O", 0.5015, 0.4818, 0.5547], ["O", 0.1833, 0.6589, 0.3261], ["B", 0.3509, 0.8502, 0.7043], ["O", 0.5344, 0.9093, 0.3994], ["O", 0.861, 0.3316, 0.4447], ["B", 0.1289, 0.926, 0.3957], ["B", 0.8631, 0.2206, 0.4287], ["O", 0.0256, 0.1311, 0.3551], ["O", 0.6734, 0.3924, 0.846], ["O", 0.9909, 0.2424, 0.4211], ["O", 0.5815, 0.4492, 0.4633], ["O", 0.3049, 0.7168, 0.5367], ["B", 0.3807, 0.6574, 0.5272], ["O", 0.5522, 0.1559, 0.8348], ["O", 0.8069, 0.4743, 0.7762], ["B", 0.4265, 0.5887, 0.8383], ["O", 0.314, 0.7625, 0.6674], ["B", 0.2891, 0.656, 0.3468], ["O", 0.3159, 0.406, 0.2439], ["O", 0.7987, 0.3224, 0.2779], ["O", 0.5561, 0.4486, 0.2941], ["B", 0.4413, 0.3954, 0.32], ["B", 0.5261, 0.7289, 0.2551], ["B", 0.6485, 0.8155, 0.844], ["O", 0.9066, 0.995, 0.8875], ["O", 0.3933, 0.6536, 0.2394], ["O", 0.3017, 0.3072, 0.5195], ["O", 0.1708, 0.0641, 0.8198], ["B", 0.7051, 0.5131, 0.4871], ["O", 0.2848, 0.1181, 0.4788], ["O", 0.1993, 0.9669, 0.6509], ["B", 0.8646, 0.1464, 0.5639], ["O", 0.8578, 0.0045, 0.6769], ["B", 0.8803, 0.2275, 0.8659], ["O", 0.5912, 0.9838, 0.3197], ["O", 0.4296, 0.9336, 0.8037], ["O", 0.053, 0.0539, 0.6341], ["B", 0.5527, 0.3408, 0.4348], ["O", 0.8757, 0.1776, 0.7502], ["B", 0.9978, 0.4915, 0.8636], ["B", 0.6126, 0.9811, 0.272], ["O", 0.0817, 0.8274, 0.5033], ["O", 0.2967, 0.551, 0.8508], ["O", 0.3925, 0.1767, 0.5534], ["B", 0.2918, 0.4459, 0.3708], ["O", 0.9044, 0.1339, 0.6068], ["O", 0.8748, 0.9897, 0.2956], ["O", 0.5214, 0.7214, 0.8329], ["O", 0.2528, 0.3022, 0.81], ["B", 0.1763, 0.9173, 0.6951], ["O", 0.2086, 0.3209, 0.3882], ["O", 0.1771, 0.0721, 0.2714], ["O", 0.1035, 0.9411, 0.5747], ["O", 0.1637, 0.4597, 0.2293], ["B", 0.9779, 0.7659, 0.7427], ["O", 0.7409, 0.8587, 0.4984], ["O", 0.8096, 0.231, 0.5568], ["B", 0.7947, 0.4647, 0.8239], ["B", 0.2461, 0.0667, 0.8585], ["O", 0.9971, 0.4347, 0.3245], ["O", 0.5865, 0.8648, 0.2488], ["O", 0.6679, 0.9158, 0.8758], ["O", 0.6579, 0.095, 0.2453], ["B", 0.03, 0.8931, 0.4779], ["B", 0.0816, 0.4427, 0.7202], ["B", 0.7562, 0.7781, 0.621], ["B", 0.6315, 0.9922, 0.4315], ["B", 0.8084, 0.8131, 0.7801], ["B", 0.7727, 0.3775, 0.4468], ["O", 0.9836, 0.4481, 0.7472], ["O", 0.437, 0.2744, 0.8279], ["B", 0.3031, 0.5222, 0.2383], ["B", 0.1608, 0.1684, 0.8002], ["O", 0.6505, 0.3098, 0.4232], ["O", 0.2634, 0.5478, 0.375], ["O", 0.5707, 0.1342, 0.586], ["O", 0.1022, 0.336, 0.7291], ["B", 0.623, 0.5656, 0.2686], ["B", 0.1151, 0.9878, 0.6203], ["B", 0.046, 0.572, 0.3247], ["B", 0.3843, 0.3582, 0.8235], ["B", 0.897, 0.8852, 0.2849], ["O", 0.7633, 0.8171, 0.8269], ["O", 0.7503, 0.1005, 0.4171], ["O", 0.1944, 0.602, 0.6082], ["B", 0.9296, 0.1061, 0.3217], ["O", 0.7265, 0.5945, 0.5251], ["O", 0.8745, 0.0875, 0.5228], ["B", 0.6173, 0.8501, 0.4981], ["O", 0.8249, 0.151, 0.9058], ["B", 0.6331, 0.5851, 0.558], ["B", 0.2547, 0.6252, 0.8765], ["B", 0.2131, 0.6917, 0.5719], ["O", 0.1402, 0.755, 0.5741], ["O", 0.9088, 0.5319, 0.8523], ["O", 0.12, 0.5839, 0.8805], ["B", 0.9289, 0.5286, 0.7515], ["O", 0.9099, 0.8028, 0.3165], ["B", 0.9136, 0.0237, 0.6282], ["O", 0.4636, 0.4933, 0.8315], ["O", 0.8887, 0.8512, 0.2372], ["O", 0.5966, 0.6706, 0.2714], ["O", 0.8414, 0.1187, 0.8316], ["O", 0.4262, 0.2613, 0.4171], ["O", 0.1098, 0.8478, 0.3563], ["H", 0.7827, 0.665, 0.229], ["H", 0.87, 0.9105, 0.2184], ["H", 0.1114, 0.1508, 0.2403], ["H", 0.6612, 0.3702, 0.2291], ["H", 0.8802, 0.9189, 0.8639], ["H", 0.3079, 0.7849, 0.9157], ["H", 0.8962, 0.9568, 0.9195], ["H", 0.1696, 0.147, 0.9011]]}, "structure_after_r2scan": {"lattice_angstrom": [[11.424, 0.0, 0.0], [-5.712, 9.894, 0.0], [0.0, 0.0, 28.115]], "sites_fractional": [["W", 0.108, 0.6215, 0.0659], ["Se", 0.7748, 0.2888, 0.0061], ["Se", 0.7761, 0.2888, 0.1251], ["W", 0.2755, 0.9566, 0.0661], ["Se", 0.9421, 0.6222, 0.0064], ["Se", 0.9418, 0.6218, 0.1255], ["W", 0.1091, 0.1216, 0.066], ["Se", 0.7762, 0.7892, 0.0061], ["Se", 0.7745, 0.7885, 0.1246], ["W", 0.2752, 0.4554, 0.0656], ["Se", 0.9432, 0.1216, 0.0063], ["Se", 0.9415, 0.122, 0.1249], ["W", 0.4429, 0.7889, 0.0658], ["Se", 0.1086, 0.4556, 0.006], ["Se", 0.1074, 0.4543, 0.1247], ["W", 0.4424, 0.2888, 0.0657], ["Se", 0.1089, 0.9553, 0.0065], ["Se", 0.1087, 0.9553, 0.1257], ["W", 0.6082, 0.6213, 0.0653], ["Se", 0.2753, 0.2886, 0.0065], ["Se", 0.276, 0.2891, 0.1253], ["W", 0.7749, 0.9556, 0.0655], ["Se", 0.4417, 0.6221, 0.0061], ["Se", 0.4423, 0.6218, 0.125], ["W", 0.6087, 0.1221, 0.0658], ["Se", 0.2754, 0.7898, 0.0074], ["Se", 0.2754, 0.7887, 0.1253], ["W", 0.7753, 0.4554, 0.0658], ["Se", 0.442, 0.1221, 0.0063], ["Se", 0.4426, 0.1228, 0.1255], ["W", 0.9427, 0.789, 0.0659], ["Se", 0.6087, 0.4548, 0.0061], ["Se", 0.6086, 0.4555, 0.125], ["W", 0.9417, 0.2885, 0.0652], ["Se", 0.6082, 0.9555, 0.0061], ["Se", 0.609, 0.9556, 0.1253], ["B", 0.71, 0.1941, 0.5497], ["B", 0.7083, 0.2767, 0.2597], ["O", 0.299, 0.0879, 0.3874], ["O", 0.9036, 0.2356, 0.3158], ["B", 0.1246, 0.2825, 0.3909], ["B", 0.5073, 0.2776, 0.8185], ["O", 0.6448, 0.3209, 0.2301], ["O", 0.5752, 0.7384, 0.5238], ["O", 0.4394, 0.809, 0.3496], ["O", 0.951, 0.606, 0.7291], ["B", 0.5443, 0.1826, 0.5487], ["O", 0.7591, 0.763, 0.6763], ["O", 0.8406, 0.7009, 0.7743], ["B", 0.9373, 0.1366, 0.7233], ["B", 0.5386, 0.9306, 0.3666], ["O", 0.648, 0.9567, 0.4902], ["O", 0.614, 0.9816, 0.7893], ["B", 0.4196, 0.4463, 0.5335], ["O", 0.1107, 0.8955, 0.4248], ["O", 0.9907, 0.6696, 0.3249], ["O", 0.7692, 0.859, 0.7507], ["O", 0.1107, 0.4765, 0.6691], ["B", 0.7473, 0.0566, 0.7811], ["B", 0.3727, 0.2184, 0.5105], ["O", 0.7366, 0.6113, 0.2369], ["B", 0.2031, 0.5944, 0.6498], ["O", 0.8588, 0.5062, 0.4777], ["O", 0.2906, 0.6838, 0.9018], ["O", 0.2821, 0.0141, 0.8501], ["O", 0.6545, 0.249, 0.5171], ["O", 0.4492, 0.5212, 0.3561], ["O", 0.2148, 0.1408, 0.8955], ["B", 0.3027, 0.2276, 0.2891], ["O", 0.2334, 0.8434, 0.7226], ["B", 0.916, 0.3615, 0.3102], ["B", 0.3764, 0.1738, 0.4226], ["B", 0.2059, 0.4265, 0.2378], ["O", 0.8439, 0.8925, 0.6061], ["B", 0.7753, 0.0009, 0.8752], ["O", 0.4386, 0.8421, 0.7355], ["O", 0.0227, 0.8355, 0.7211], ["O", 0.0075, 0.1001, 0.7564], ["B", 0.3921, 0.0319, 0.8257], ["B", 0.0221, 0.8034, 0.3252], ["B", 0.481, 0.9172, 0.7759], ["B", 0.9266, 0.982, 0.5061], ["B", 0.8045, 0.8771, 0.703], ["B", 0.1603, 0.8628, 0.5514], ["O", 0.9185, 0.3211, 0.8463], ["O", 0.3872, 0.3089, 0.32], ["O", 0.1095, 0.2985, 0.2325], ["O", 0.6985, 0.6523, 0.6035], ["O", 0.0326, 0.9798, 0.4854], ["O", 0.3707, 0.5337, 0.5293], ["O", 0.5366, 0.479, 0.5563], ["O", 0.2078, 0.701, 0.3364], ["B", 0.3174, 0.7949, 0.7114], ["O", 0.5638, 0.9434, 0.4143], ["O", 0.9278, 0.3633, 0.4419], ["B", 0.1825, 0.9639, 0.3862], ["B", 0.9088, 0.2375, 0.4329], ["O", 0.1034, 0.2411, 0.3443], ["O", 0.6216, 0.396, 0.8281], ["O", 0.019, 0.2261, 0.4218], ["O", 0.632, 0.4581, 0.4653], ["O", 0.3722, 0.7412, 0.5415], ["B", 0.438, 0.6716, 0.532], ["O", 0.5073, 0.158, 0.8211], ["O", 0.7671, 0.4135, 0.7664], ["B", 0.3813, 0.5778, 0.8257], ["O", 0.2903, 0.7019, 0.6774], ["B", 0.3148, 0.6979, 0.3563], ["O", 0.3429, 0.482, 0.253], ["O", 0.8196, 0.3708, 0.2849], ["O", 0.5907, 0.5016, 0.299], ["B", 0.4758, 0.4476, 0.3248], ["B", 0.5674, 0.7912, 0.2649], ["B", 0.6145, 0.7821, 0.8435], ["O", 0.8903, 0.9655, 0.8888], ["O", 0.4351, 0.7319, 0.2482], ["O", 0.3438, 0.3195, 0.5143], ["O", 0.1223, 0.0666, 0.8175], ["B", 0.7512, 0.5204, 0.4915], ["O", 0.3415, 0.1435, 0.4695], ["O", 0.1786, 0.9294, 0.6559], ["B", 0.8958, 0.1393, 0.5636], ["O", 0.8749, 0.005, 0.6844], ["B", 0.8559, 0.1928, 0.8586], ["O", 0.6093, 0.0355, 0.3359], ["O", 0.3899, 0.9228, 0.8059], ["O", 0.0645, 0.049, 0.6355], ["B", 0.6155, 0.3646, 0.4312], ["O", 0.8119, 0.1198, 0.7427], ["B", 0.9481, 0.4532, 0.8548], ["B", 0.6358, 0.0352, 0.2883], ["O", 0.1437, 0.8522, 0.503], ["O", 0.2501, 0.538, 0.8369], ["O", 0.4259, 0.1797, 0.5477], ["B", 0.333, 0.4918, 0.3804], ["O", 0.9069, 0.1231, 0.6101], ["O", 0.9292, 0.0442, 0.3084], ["O", 0.4808, 0.7077, 0.8337], ["O", 0.2014, 0.2923, 0.7883], ["B", 0.1439, 0.8687, 0.6987], ["O", 0.2552, 0.3724, 0.4037], ["O", 0.2196, 0.1535, 0.2592], ["O", 0.1237, 0.943, 0.5757], ["O", 0.2048, 0.5478, 0.2304], ["B", 0.9369, 0.7144, 0.7415], ["O", 0.7992, 0.8718, 0.5006], ["O", 0.8325, 0.2097, 0.5476], ["B", 0.7485, 0.4333, 0.8125], ["B", 0.2102, 0.08, 0.853], ["O", 0.0244, 0.4764, 0.3285], ["O", 0.6384, 0.9272, 0.2683], ["O", 0.6519, 0.886, 0.8754], ["O", 0.6611, 0.1406, 0.2599], ["B", 0.0959, 0.9117, 0.4724], ["B", 0.0148, 0.3724, 0.6948], ["B", 0.7701, 0.7715, 0.6268], ["B", 0.6686, 0.0126, 0.4454], ["B", 0.7735, 0.7701, 0.7817], ["B", 0.836, 0.4056, 0.446], ["O", 0.9155, 0.3842, 0.7187], ["O", 0.3874, 0.2691, 0.8067], ["B", 0.3397, 0.6024, 0.2444], ["B", 0.1108, 0.1535, 0.7863], ["O", 0.7222, 0.349, 0.4178], ["O", 0.2926, 0.5852, 0.3807], ["O", 0.5982, 0.1281, 0.5806], ["O", 0.0164, 0.2557, 0.6977], ["B", 0.6517, 0.6133, 0.2706], ["B", 0.1194, 0.9739, 0.6227], ["B", 0.0719, 0.6137, 0.3301], ["B", 0.3334, 0.3515, 0.8006], ["B", 0.9319, 0.9415, 0.2843], ["O", 0.7136, 0.758, 0.8258], ["O", 0.7844, 0.1248, 0.4334], ["O", 0.2196, 0.6039, 0.6017], ["B", 0.9789, 0.1742, 0.3223], ["O", 0.7649, 0.5954, 0.531], ["O", 0.9486, 0.096, 0.5287], ["B", 0.6741, 0.8582, 0.5056], ["O", 0.8095, 0.1237, 0.9003], ["B", 0.6664, 0.5822, 0.5622], ["B", 0.2031, 0.5907, 0.8709], ["B", 0.2665, 0.7121, 0.5715], ["O", 0.2096, 0.7917, 0.5742], ["O", 0.8546, 0.4886, 0.8442], ["O", 0.0674, 0.5464, 0.8736], ["B", 0.8801, 0.4695, 0.7376], ["O", 0.93, 0.8323, 0.3056], ["B", 0.9289, 0.0213, 0.6303], ["O", 0.4136, 0.4876, 0.8072], ["O", 0.9201, 0.9332, 0.2358], ["O", 0.6284, 0.719, 0.2745], ["O", 0.8248, 0.0807, 0.8267], ["O", 0.494, 0.2862, 0.4095], ["O", 0.1403, 0.9079, 0.3424], ["H", 0.7943, 0.6988, 0.2228], ["H", 0.9065, 0.0032, 0.2224], ["H", 0.1442, 0.2356, 0.2393], ["H", 0.6876, 0.4189, 0.2299], ["H", 0.8718, 0.8822, 0.8721], ["H", 0.2498, 0.7174, 0.9239], ["H", 0.8884, 0.9501, 0.9231], ["H", 0.1532, 0.1749, 0.8971]]}, "definitions": "The barrier for holes is the channel's valence edge less the insulator's, and that for electrons is the insulator's conduction edge less the channel's. By our own rule, the glass's valence edge passes over one filled level for every 20 anions, which in oxides usually puts it 0.2 to 0.7 eV under the highest, and with nitrogen can put it further. Its conduction edge passes over up to as many empty levels that are spread over fewer than ten atoms.", "run_times": ["r²SCAN and HSE06 on the channel in our DFT code, 2 runs (3 to 12 atoms): 24 to 45 s each on 16 vCPUs (AMD EPYC, Intel Xeon).", "melt, quench and vibrations of the glass with PET-MAD, 6 runs (130 atoms): 1,594 to 1,760 s each on 4 vCPUs (Intel Xeon).", "r²SCAN relaxation of the glass in our DFT code, 6 runs (130 atoms): 505 to 1,236 s each on 16 vCPUs (AMD EPYC, Intel Xeon).", "levels of the glass in our DFT code, once with HSE06 and twice with dielectric-dependent PBE0, 6 runs (130 atoms): 222 to 370 s each on 16 vCPUs (AMD EPYC, Intel Xeon).", "melt and quench of the film with PET-MAD, 16 runs (167 atoms): 1,559 to 3,298 s each on 4 vCPUs (AMD EPYC, Intel Xeon).", "relaxation of the sheet on the film with PET-MAD and D3, 16 runs (203 atoms): 525 to 1,056 s each on 4 vCPUs (AMD EPYC).", "r²SCAN+rVV10 relaxation of the stack in our DFT code, 16 runs (203 atoms): 72 to 227 s each on 16 vCPUs (AMD EPYC, Intel Xeon)."]}